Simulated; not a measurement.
{"formula": "ScW2Mo8", "space_group": "C2/m", "property": "orbital make-up of the electronic states", "method": {"name": "r²SCAN, with Löwdin's projections of the states", "program": "our DFT code", "known_error": "In our tests on 61 crystals, our DFT code and VASP agreed within 0.05 eV on a centre and 1 point on a share nine times in ten, but another choice of orbitals often changes a share by 10 to 60% of itself, and typically moves a centre by 0.1 eV, or by 0.3 for an early metal's d and 0.7 for a metal's p."}, "notes": ["Our DFT code projects the states on free atoms' orbitals, made orthogonal by Löwdin's method, and our own script averages over energy, so counts and shares are approximate.", "A shell's centre is the mean energy of the middle 80% of its filled states, over all its element's atoms, and its marks are the means around their 10% and 90% points. Its count includes its share of the bonds, so a formally empty shell has one too.", "Energies are from the Fermi level, and states are counted down to −17 eV. A shell may have gaps between its marks, so its centre is a mean and needn't be a level. Weight in a distant band can pull a mark far out, and the centre too.", "Densities of states are of both spins, and are converged to about 5%, except beside narrow peaks and in dips. Those at the Fermi level are averaged over about 0.1 eV, so beside a steep edge they take in its tail.", "The rest of the states lies in shells that aren't named, such as most elements' outer s, or in no orbital, as between the atoms. Most metals' empty p shells aren't projected on, so their neighbours' counts and shares take in part of that weight.", "The d shell of Sc is wide enough to take in part of the neighbours' states, so its weight in the filled states and at the Fermi level can be too high.", "These states are calculated without spin–orbit coupling, which would split W 5d."], "values": {"filled_shells": {"Sc 3d": {"electrons_per_atom": 1.9, "centre_eV": -1.64, "lower_mark_eV": -3.8, "upper_mark_eV": -0.4}, "W 5d": {"electrons_per_atom": 4.8, "centre_eV": -2.94, "lower_mark_eV": -4.8, "upper_mark_eV": -0.9}, "Mo 4d": {"electrons_per_atom": 5.2, "centre_eV": -2.57, "lower_mark_eV": -4.4, "upper_mark_eV": -0.8}}, "states_at_the_fermi_level_per_eV_per_atom": 0.5, "mean_states_per_eV_per_atom_in_ranges_from_the_fermi_level": {"−1.5 to 0 eV": 0.94, "−0.3 to 0 eV": 0.52, "0 to 0.3 eV": 0.48, "0 to 1.5 eV": 0.69}, "shares_at_the_fermi_level_percent": {"Mo 4d": 63, "W 5d": 12, "Sc 3d": 6, "the rest": 18}, "states_at_the_fermi_level_per_eV_per_atom_of_its_element": {"Sc 3d": 0.35, "W 5d": 0.34, "Mo 4d": 0.44}}, "structure": {"cell": {"a": 16.231, "b": 3.169, "c": 7.097, "beta": 105.21}, "sites": [["Sc", "2a", 0, 0, 0], ["W", "4i", 0.2712, 0, 0.3611], ["Mo", "4i", 0.0909, 0, 0.4547], ["Mo", "4i", 0.1809, 0, 0.9106], ["Mo", "4i", 0.3585, 0, 0.8106], ["Mo", "4i", 0.451, 0, 0.2818]], "relaxed_in": "r²SCAN", "starting_structure": "a calculated one from the Alexandria database"}, "ground_state": {"method": "r²SCAN", "program": "our DFT code", "energy_above_hull_meV_per_atom": 18, "magnetic_order": "none"}, "notes_on_the_results": {"notes": ["Within 1.5 eV of the Fermi level the density of states, per eV and atom and averaged over about 0.1 eV, is highest (1.47) at −1.30 eV. Within 1.5 eV of the Fermi level it is lowest (0.48) at +0.15 eV."]}, "run_times": {"this_property": ["Our DFT code, r²SCAN single point with density of states (11 atoms, 605 k-points, 4,410-point k-mesh for the density of states): 1.8 min on 16 vCPUs (AMD EPYC)."]}}